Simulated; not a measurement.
{"formula": "BaSrGeSe4", "space_group": "P2_1/m", "property": "electric field gradients and quadrupole couplings", "method": {"name": "r²SCAN+rVV10", "program": "dft", "known_error": "In our tests on 74 crystals, 83 quadrupole couplings of various elements lay typically 10% from the measured ones, and within 25% four times in five, though small ones can be far off."}, "notes": ["The gradients are for atoms at rest. Vzz is the tensor's principal value of largest size. A coupling is the size of eQVzz/h, for the isotope's tabulated quadrupole moment Q (Stone, IAEA, INDC(NDS)-0833, 2021). A site's number counts its element's sites in the structure's order.", "The remaining notes are on the crystal's structure and ground state.", "The gap in r²SCAN+rVV10 is typically 20 to 30% too narrow, by our tests."], "caution": "Some of these results are doubtful; see the notes after them.", "values": {"sites": {"Ba": {"Vzz_1e21_V_per_m2": 4.25, "asymmetry": 0.64, "Vzz_axis": "at 42° to its shortest bond (to Se)", "isotope": "137Ba", "quadrupole_coupling_size_MHz": 24.3, "highest_NQR_line_MHz": 12.9}, "Sr": {"Vzz_1e21_V_per_m2": -3.32, "asymmetry": 0.89, "isotope": "87Sr", "quadrupole_coupling_size_MHz": 24.5, "highest_NQR_line_MHz": 3.81}, "Ge": {"Vzz_1e21_V_per_m2": 1.69, "asymmetry": 0.19, "isotope": "73Ge", "quadrupole_coupling_size_MHz": 8.03, "highest_NQR_line_MHz": 1.33}, "Se1": {"Vzz_1e21_V_per_m2": 33.5, "asymmetry": 0.02}, "Se2": {"Vzz_1e21_V_per_m2": 31.9, "asymmetry": 0.12}, "Se3": {"Vzz_1e21_V_per_m2": 31.4, "asymmetry": 0.04}}}, "structure": {"cell": {"a": 7.034, "b": 7.031, "c": 8.797, "beta": 108.08}, "sites": [["Ba", "2e", 0.235, 0.25, 0.4325], ["Sr", "2e", 0.2676, 0.25, 0.9435], ["Ge", "2e", 0.7165, 0.25, 0.8067], ["Se", "2e", 0.903, 0.25, 0.0779], ["Se", "2e", 0.9062, 0.25, 0.6276], ["Se", "4f", 0.496, 0.5088, 0.7519]], "relaxed_in": "r²SCAN+rVV10", "starting_structure": "a calculated one from the Alexandria database"}, "ground_state": {"method": "r²SCAN+rVV10", "program": "dft", "energy_above_hull_meV_per_atom": 0, "magnetic_order": "none"}, "notes_on_the_results": {"notes": ["Where the asymmetry is near 1, Vzz's sign and axis say little."]}, "run_times": {"this_property": ["r²SCAN+rVV10 single point with electric field gradients (14 atoms, 96 k-points): 12 s on 16 vCPUs (AMD EPYC)."]}}